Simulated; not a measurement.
{"formula": "LiBaVF6", "space_group": "C2", "property": "refractive index and optical absorption", "method": {"name": "r²SCAN+U by independent particles, moved to HSE06's gap, without excitons, local fields, phonons or spin–orbit coupling", "program": "dft", "known_error": "We have no test on magnets, and in our tests on 54 other crystals with direct gaps over 1.2 eV, it missed the refractive index measured below the gap by 3% on average."}, "notes": ["In a magnet one shift for all transitions is crude, and those within an ion's own shell, which colour many such crystals, are missing.", "The onsets share the error of HSE06's gap. In our tests on 44 magnetic insulators of 3d metals, HSE06 missed the measured gap, mostly an edge of absorption, by 0.7 eV on average, and was usually too wide.", "Coordinates of k are in the reciprocal axes of the conventional cell.", "The remaining notes are on the crystal's structure and ground state.", "The crystal's structure is within 0.1 Å of space group P312.", "In our tests on five chlorides and bromides, the gap in r²SCAN with a U was up to 1.5 eV too narrow. We have tested no fluoride, whose gap may be several eV too narrow.", "r²SCAN+U can choose the wrong magnetic order, or give one to a crystal that really has none.", "With a U, an order of the d orbitals can distort a crystal far more than it really does."], "caution": "Some of these results are doubtful; see the notes after them.", "values": {"refractive_index_at_long_wavelengths": 1.47, "electronic_permittivity": 2.16, "refractive_index_at_589_nm": 1.48, "refractive_index_at_589_nm_by_polarisation": {"at 15° from a": 1.47, "along b": 1.48, "at 15° from c": 1.49}, "birefringence_at_long_wavelengths": 0.014, "birefringence_at_589_nm": 0.015, "abbe_number": 78, "onset_of_direct_absorption_at_1_per_μm_eV": 3.78, "onset_above_band_gap_eV": 0.04, "onset_of_direct_absorption_at_10_per_μm_eV": 7.65, "direct_absorption_at_589_nm_per_μm": 0, "efficiency_of_an_ideal_solar_cell_0.5_μm_thick_by_direct_absorption_percent": 0.1}, "structure": {"cell": {"a": 5.276, "b": 9.073, "c": 5.577, "beta": 90.47}, "sites": [["Li", "2a", 0, 0, 0], ["Ba", "2b", 0, 0.3321, 0.5], ["V", "2a", 0, 0.6653, 0], ["F", "4c", 0.1182, 0.8275, 0.2002], ["F", "4c", 0.1823, 0.5276, 0.2011], ["F", "4c", 0.1974, 0.1479, 0.1991]], "relaxed_in": "r²SCAN+U (U = 1 eV on V)", "starting_structure": "a calculated one from the Alexandria database"}, "ground_state": {"method": "r²SCAN+U", "program": "dft", "energy_above_hull_meV_per_atom": 23, "magnetic_order": "ferromagnetic", "kind_of_order_is_decided_in_this_method": false}, "notes_on_the_results": {"notes": ["Every transition is moved up by 1.82 eV, which makes the least direct gap 3.74 eV, as in HSE06. That is also its band gap, to within 0.02 eV.", "The transition across r²SCAN+U's least direct gap, at a point near k = (0.37, 0, −0.35), is forbidden or nearly so: its Kane energy 2|p|²/m is under 0.01 eV. No transition at that point up to 3.0 eV higher has a mean Kane energy of 1 eV.", "Some polarisation reaches 1 per μm at 3.75 eV, but from 3.81 to 7.29 eV none does, and only at 7.39 eV do they all. The first polarisation lies at 34° from a and the last at 31° from a, 3° apart. In between, the strongest absorption falls back to 0.00 per μm, at 3.99 eV.", "Up to 11 eV, the mean ε₂, smoothed by 0.1 eV, has peaks of 0.65 at 7.9 eV and 0.58 at 9.1 eV.", "A weaker band lies below the main absorption, and the onset at 1 per μm may be either's.", "The remaining notes are on the crystal's structure and ground state.", "The crystal's relaxation began in space group P312 with 9 atoms in the primitive cell, and didn't keep that symmetry.", "The magnetic order is undecided, since the lowest states are too close to rank with confidence."]}, "run_times": {"this_property": ["HSE06 single point with band energies (9 atoms, 63 k-points, bands at 8 k-points, spin-polarised): 31 s on 16 vCPUs (AMD EPYC).", "r²SCAN+U single point with independent-particle optics (9 atoms, 288 k-points, 74 bands, k·p interpolation between the k-points, spin-polarised): 2.5 min on 16 vCPUs (Intel Xeon).", "r²SCAN+U single point with independent-particle optics (9 atoms, 288 k-points, 1 k-point for the optics, 24 empty bands, spin-polarised): 46 s on 16 vCPUs (Intel Xeon).", "Together these used 61 vCPU-minutes."]}}